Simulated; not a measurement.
{"formula": "TiOs", "space_group": "Pm-3m", "property": "relaxed structure and ground state", "method": {"name": "r²SCAN+rVV10", "program": "dft", "spin_orbit_shift_from": {"band gap": "r²SCAN+rVV10+SOC", "formation energy": "r²SCAN+rVV10+SOC"}, "in_general": "The crystal is relaxed with density functional theory in a plane-wave PAW code, using r²SCAN+rVV10, with spin. That is r²SCAN, a meta-GGA functional, with the nonlocal rVV10 term for dispersion forces. DFT starts from a learned potential's guess (PET-MAD or PET-OMat) where that lies near the starting structure, and from the starting structure too where the guess goes far. A few collinear magnetic orders are tried wherever a moment survives, and the relaxation keeps the starting symmetry unless such an order lowers it. All this is at 0 K, for perfectly ordered crystals, without zero-point energy, spin–orbit coupling or a Hubbard U."}, "values": {"volume_Å3_per_atom": 14.5, "density_g_per_cm3": 13.63, "formation_energy_eV_per_atom": -0.798, "cohesive_energy_eV_per_atom": 7.55, "band_gap_eV": 0.0, "formation_energy_with_spin_orbit_eV_per_atom": -0.788, "band_gap_with_spin_orbit_eV": 0.0, "magnetic_order": "none"}, "structure": {"cell": {"a": 3.073}, "sites": [["Ti", "1a", 0, 0, 0], ["Os", "1b", 0.5, 0.5, 0.5]], "relaxed_in": "r²SCAN+rVV10", "starting_structure": "a measured one from the Crystallography Open Database", "before_relaxation": {"space_group": "Pm-3m", "cell": {"a": 3.08}, "sites": [["Ti", "1a", 0, 0, 0], ["Os", "1b", 0.5, 0.5, 0.5]]}}, "measured": ["Measured at an unlisted temperature: a = 3.080 Å (Russian Metallurgy, page 147, 1971; COD 1537945). The relaxed volume is 0.7% smaller."], "notes_on_the_results": {"notes": ["Relaxed TiOs: space group Pm-3m, 2 atoms in the primitive cell, 14.50 Å³ per atom, 13.63 g/cm³", "Neighbours: Ti has 8 Os at 2.66 Å and 6 Ti at 3.07 Å. Os has 8 Ti at 2.66 Å and 6 Os at 3.07 Å.", "Formation energy: −0.798 eV per atom, from ω-Ti (space group P6/mmm, lower in r²SCAN+rVV10 than its usual form) and hcp Os (space group P6_3/mmc).", "Magnetism: no moments. No lower state came from starting with parallel spins.", "Band gap (r²SCAN+rVV10): none, so it is a metal. Its electrons could fill whole bands, but these overlap the next by at least 1.32 eV. The density of states at the Fermi level, averaged over about 0.1 eV, is 0.17 per eV per atom.", "In r²SCAN+rVV10 it is a metal with spin–orbit coupling and without it. The coupling lowers the density of states at the Fermi level by 0.01 per eV per atom, to 0.16.", "In r²SCAN+rVV10 the coupling raises the formation energy by 0.010 eV per atom, to −0.788."]}, "run_times": {"this_calculation": ["r²SCAN+rVV10 single point, 4 runs (2 atoms): from 6 s (500 k-points, spin-polarised) to 8 s (2,048 k-points, spin-polarised, light settings) on 4 vCPUs (Intel Xeon), summing to 28 s.", "r²SCAN+rVV10 relaxation, 2 runs (2 atoms, 4 steps): 5 s (3,456 k-points) and 12 s (6,750 k-points) on 4 vCPUs (Intel Xeon).", "r²SCAN+rVV10 single point with band energies (2 atoms, 1,458 k-points, bands at 248 k-points): 6 s on 4 vCPUs (Intel Xeon).", "r²SCAN+rVV10 single point with density of states (2 atoms, 4,394 k-points): 9 s on 4 vCPUs (Intel Xeon).", "r²SCAN+rVV10+SOC single point with density of states (2 atoms, 4,394 k-points): 12 s on 4 vCPUs (Intel Xeon).", "Together these used 4.8 vCPU-minutes."]}}